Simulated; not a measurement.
{"formula": "Pb2HgS2I2", "space_group": "C2/m", "property": "spin–orbit splittings at the band edges", "method": {"name": "r²SCAN with spin–orbit coupling", "program": "dft", "known_error": "In our tests on 11 semiconductors with no atom heavier than tellurium, r²SCAN's split-off energies were typically 5% under the measured ones (in Carrier and Wei, arXiv:cond-mat/0403409), while its gaps are usually too narrow, and its spin splittings have had only one test against measurement (Sakano et al., arXiv:1205.3005)."}, "notes": ["The bands, and so the gap, were made self-consistent with spin–orbit coupling, with no atom moved.", "The crystal has an inversion, which with time reversal keeps every level twofold, so no band's spins are split.", "Coordinates of k are in the reciprocal axes of the conventional cell.", "The remaining notes are on the crystal's structure and ground state.", "Without spin–orbit coupling, the gap in r²SCAN+rVV10 of a halide of Tl or Pb is typically about 10% too narrow.", "With spin–orbit coupling a gap in r²SCAN+rVV10 is usually too narrow, so it needn't be nearer the real one than the gap without."], "structure": {"cell": {"a": 13.931, "b": 4.399, "c": 9.108, "beta": 126.75}, "sites": [["Pb", "4i", 0.1496, 0, 0.7348], ["Hg", "2a", 0, 0, 0], ["S", "4i", 0.1933, 0, 0.0771], ["I", "4i", 0.4298, 0, 0.6487]], "relaxed_in": "r²SCAN+rVV10", "starting_structure": "a calculated one, made by putting other elements into a structure from the Materials Project or the Crystallography Open Database and relaxing it with the learned potential PET-OMat"}, "values": {"r²SCAN_gap_without_the_coupling_eV": 2.42, "r²SCAN_gap_with_the_coupling_eV": 2.06, "valence_top_at": "zone-boundary point k = (1, 0, 0)", "conduction_bottom_at": "zone-boundary point k = (0, 0, 0.5)", "valence_spin_splitting_meV": 0, "valence_spin_splitting_coefficient_α_eV_Å": 0, "conduction_spin_splitting_meV": 0, "conduction_spin_splitting_coefficient_α_eV_Å": 0}, "ground_state": {"method": "r²SCAN+rVV10", "program": "dft", "energy_above_hull_meV_per_atom": 0, "magnetic_order": "none"}, "notes_on_the_results": {"notes": ["Without the coupling, neither edge is a threefold level that lies clear of the other bands, so no split-off energy is given."]}, "run_times": {"this_property": ["r²SCAN single point, 2 runs (7 atoms): 12 s (48 k-points) and 17 s (200 k-points) on 4 vCPUs (Intel Xeon).", "r²SCAN single point with band energies, 4 runs (7 atoms, 48 k-points): from 5 s (bands at 15 k-points) to 14 s (bands at 30 k-points) on 4 vCPUs, summing to 43 s.", "r²SCAN+SOC single point with band energies (7 atoms, 48 k-points, with a search for the band edges over many further k-points): 10 s on 16 vCPUs (Intel Xeon).", "Together these used 7.5 vCPU-minutes."]}}